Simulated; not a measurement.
{"formula": "Zn4SeS3", "space_group": "P-43m", "property": "point defect", "of": {"defect": "S vacancy"}, "method": {"name": "HSE06 supercell at one k-point, with the atoms relaxed from where r²SCAN left them after a search in PBEsol, and corrected for its size, with r²SCAN's changes of energy in a larger supercell of 96 atoms", "program": "VASP 6.6.1, with our DFT code for the band gap and the permittivities, and pydefect 0.10.1 for the correction", "known_error": "Seven anion vacancies' levels were 0.5 eV from measured ones on average; those tests had no larger supercell and no relaxation in the hybrid."}, "notes": ["The remaining notes are on the crystal's structure and ground state.", "The gap in r²SCAN is typically 20 to 30% too narrow, by our tests."], "caution": "Some of these results are doubtful; see the notes after them.", "structure": {"cell": {"a": 5.459}, "sites": [["Zn", "4e", 0.2563, 0.2563, 0.2563], ["Se", "1a", 0, 0, 0], ["S", "3c", 0, 0.5, 0.5]], "relaxed_in": "r²SCAN", "starting_structure": "an ordered model of a disordered alloy, made by putting other elements into a structure from the Materials Project or the Crystallography Open Database and relaxing it with the learned potential PET-OMat"}, "values": {"host_band_gap_eV": 3.06, "stable_charges": [2, 0, -1, -2], "transition_levels": [{"charges": "+2/0", "above_valence_band_eV": 1.62, "below_conduction_band_eV": 1.44}, {"charges": "0/-1", "above_valence_band_eV": 2.61, "below_conduction_band_eV": 0.45}, {"charges": "-1/-2", "above_valence_band_eV": 2.71, "below_conduction_band_eV": 0.35}]}, "ground_state": {"method": "r²SCAN", "program": "our DFT code", "energy_above_hull_meV_per_atom": 8, "magnetic_order": "none"}, "notes_on_the_results": {"notes": ["Charges from +2 to −4 were calculated, in a supercell of 48 atoms whose images lie 9.5 Å apart. There, at one mean-value k-point, away from Γ, VASP relaxed 19 defect structures with PBEsol, and then, with r²SCAN, the best at each charge that the defect held. A relaxation stops, often at its first step in the second functional, once it is predicted to gain under 4 meV more in the first or 8 meV in the second, and that gain is counted. One that runs out of steps may have up to 50 meV left. The size correction (after Kumagai and Oba) uses a static permittivity of 8.8.", "VASP then relaxed the perfect cell and seven of the defect's structures in HSE06, on the same lattice. The perfect cell's atoms moved by up to 0.01 Å, which gained 0.00 eV, and the defect's structures were given the same moves beforehand. The valence-band top is the perfect cell's highest level, moved by r²SCAN's step from its k-point to the true top. The gap of 3.06 eV is HSE06's by our DFT code on r²SCAN's structure, plus the 0.03 eV by which relaxing widened it at the cell's k-point.", "With r²SCAN, VASP also relaxed the states that are stable or nearly so in a larger supercell, of 96 atoms whose images lie 13.4 Å apart, and corrected them likewise. That changed their energies by −0.02 eV at +2, −0.03 eV at +1, −0.06 eV at 0, −0.03 eV at −1 and +0.05 eV at −2. HSE06 wasn't run in that cell, and its energies at those charges are given the same changes.", "As the Fermi level rises through the gap, the defect's charge goes from +2 to 0, then −1, then −2. (+2/0) lies 1.62 eV above the valence-band top and 1.44 eV below the conduction-band bottom. It takes more than one electron at once (negative U), and there the charge +1 lies 0.42 eV higher. (0/−1) lies 2.61 eV above the valence-band top and 0.45 eV below the conduction-band bottom. (−1/−2) lies 2.71 eV above the valence-band top and 0.35 eV below the conduction-band bottom.", "Counting from the valence-band top, the study from r²SCAN's energies, in HSE06's gap of 3.03 eV on r²SCAN's structure, has (+2/0) at 1.56 eV; (0/−1) at 2.53 eV; (−1/−2) at 2.55 eV.", "At a charge of +2, its 4 nearest Zn (at first 2.35 Å away) move about 0.6 Å outwards. At a charge of 0, its 4 nearest Zn (at first 2.35 Å away) move by up to 0.4 Å outwards and 0.6 Å inwards. At a charge of −1, with one unpaired electron and 60% of the atoms' spin on four Zn, its 4 nearest Zn (at first 2.35 Å away) move about 0.45 Å inwards. At a charge of −2, its 4 nearest Zn (at first 2.35 Å away) move about 0.45 Å inwards.", "The defect's own relaxation in HSE06 gained 0.02 eV at +2, 0.01 eV at +1, 0.01 eV at 0, 0.00 eV at −1, 0.02 eV at −2, 0.02 eV at −3 and 0.02 eV at −4.", "The following capture's numbers are only for information, and aren't settled, since one of its two states isn't counted as stable. At a charge of +1 the defect can capture an electron from the conduction-band bottom, which frees 1.86 eV. The atoms then move, by 6.1 amu^½ Å in mass-weighted distance, and give 1.13 eV to phonons, so the emission peaks at 0.73 eV. Of that relaxation, 0.12 eV is the correction for the cell's size, mostly for the ions' polarisation beyond it. The motion and its forces are only those within the cell. By the forces that set off that motion, the phonons' mean energy is 17 meV, and so the Huang–Rhys factor is 68. That makes the band 0.32 eV wide at half its height in the cold, and 0.58 eV at 300 K. The two states' parabolas cross 0.12 eV up, which is the classical barrier to capture without light. Any error in HSE06's gap passes into these energies. This capture is at the level (+1/0), 1.20 eV above the valence-band top and 1.86 eV below the conduction-band bottom. That isn't among the levels above, since the state at a charge of +1 misses being stable by 0.42 eV where it comes nearest. In that state, with one unpaired electron and 50% of the atoms' spin on two Zn, its 4 nearest Zn (at first 2.35 Å away) move by up to 0.5 Å outwards and 0.1 Å inwards.", "The charge −1 is stable by only 0.05 eV, which is within this method's error, so it may not be stable at all. HSE06 often makes so wide a gap too narrow, by a few tenths of an eV or, in the widest, by over 2 eV, so levels may lie further from one edge or both than is given, and one just inside the true gap may be missed."]}, "run_times": {"this_property": ["Our DFT code, r²SCAN single point (8 atoms, 54 k-points): 4 s on 4 vCPUs (AMD EPYC).", "Our DFT code, HSE06 single point with band energies (8 atoms, 54 k-points, bands at 1 k-point): 17 s on 16 vCPUs (AMD EPYC).", "Our DFT code, r²SCAN single point with band energies (8 atoms, 108 k-points, bands at 4 k-points): 7 s on 4 vCPUs (AMD EPYC).", "Our DFT code, r²SCAN DFPT Γ-point phonons, permittivity and Born charges with their ground state (8 atoms, 5×5×5 k-mesh, 5×5×5 k-mesh for the density and further k-points of its own for the field's response): 19 s on 16 vCPUs (AMD EPYC).", "pydefect, finite-size charge corrections, 33 runs: 2 to 3 s each on 4 vCPUs, summing to 75 s.", "Its runs, timed or not, include those on the perfect crystal, and the semilocal search for the defect's structures."]}}